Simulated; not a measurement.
{"formula": "Rh2Pt9Ag", "space_group": "P4/mmm", "property": "relaxed structure and formation energy", "method": {"name": "r²SCAN", "program": "dft", "known_error": "On alloys and other crystals with few anions or none in our tests, it missed measured formation enthalpies by 0.05 eV per atom and volumes by 1.5% on average. Its competing phases and elements may have used any of our builds. Put on one zero, their energies agreed within 0.13 meV per atom in nine of ten, but about one magnetic run in fifty ended in another state."}, "notes": ["A learned potential took the relaxation's first steps, and DFT finished it. No distortion of lower symmetry was looked for, except any that an order of spins or orbitals brings, so the crystal may be unstable against one.", "The values with spin–orbit coupling rest on a further run, with no atom moved and the spins started along c. All the others leave it out.", "The hull is built from a list of measured and predicted phases of these elements, in the same method. Most of those were relaxed by a learned potential and then loosely by DFT, which in a few left the potential's cell as it was.", "In our tests the cohesive energies of 22 transition metals missed by 0.4 eV per atom on average, and a compound carries its elements' errors in proportion.", "The states at the Fermi level are averaged over about 0.1 eV.", "A label such as Pt1 counts that element's sites, in the structure's order.", "The formation energy is relative to fcc Rh, fcc Pt and fcc Ag.", "Our list of phases has no other structure of this formula, so none was compared.", "The magnetic orders were compared without spin–orbit coupling, which is strong on Rh, and can change which is lowest.", "r²SCAN can give a metal moments that are too large, or that the real one lacks, and can choose the wrong order."], "values": {"formation_energy_eV_per_atom": -0.005, "energy_above_hull_meV_per_atom": 25, "cohesive_energy_eV_per_atom": 5.41, "band_gap_eV": 0.0, "states_at_fermi_level_per_eV_per_atom": 1.35, "unenhanced_sommerfeld_coefficient_mJ_per_K2_per_mol_of_atoms": 3.17, "density_g_per_cm3": 18.88, "volume_Å3_per_atom": 15.17, "magnetic_order": "antiferromagnetic", "kind_of_order_is_decided_in_this_method": true, "net_moment_μB_per_formula_unit": 0.0, "formation_energy_with_spin_orbit_eV_per_atom": -0.003, "band_gap_with_spin_orbit_eV": 0.0, "states_at_fermi_level_with_spin_orbit_per_eV_per_atom": 1.43, "dimensions_of_bonding": 3, "is_polar": false, "nearest_neighbours_Å": {"Pt–Pt": 2.75, "Rh–Pt": 2.75, "Pt–Ag": 2.78}, "neighbours": {"Rh": "12 Pt (4 at 2.75, 4 at 2.77 and 4 at 2.78 Å) [cuboctahedron]", "Pt1": "4 Ag at 2.78 Å and 8 Pt at 2.82 Å [cuboctahedron]", "Pt2": "4 Rh at 2.75 Å and 8 Pt (4 at 2.77 and 4 at 2.78 Å) [cuboctahedron]", "Pt3": "8 Pt (4 at 2.75 and 4 at 2.77 Å) and 4 Rh at 2.78 Å [cuboctahedron]", "Pt4": "8 Pt (2 at 2.75, 4 at 2.78 and 2 at 2.82 Å), 2 Rh at 2.77 Å and 2 Ag at 2.82 Å [cuboctahedron]", "Ag": "12 Pt (4 at 2.78 and 8 at 2.82 Å) [cuboctahedron]"}, "shortest_distances_of_other_pairs_Å": {"Rh–Rh": 3.85, "Ag–Ag": 3.93, "Rh–Ag": 3.98}, "lowest_mixture_of_other_formulas": [{"formula": "RhPt4", "space_group": "I4/m", "share_of_atoms": 0.833, "formation_energy_eV_per_atom": -0.02, "structure_is_from": "Alexandria"}, {"formula": "PtAg", "space_group": "R-3m", "share_of_atoms": 0.167, "formation_energy_eV_per_atom": -0.082, "structure_is_from": "the Materials Project"}], "energy_above_that_mixture_meV_per_atom": 25}, "structure": {"cell": {"a": 3.928, "c": 11.799}, "sites": [["Rh", "2g", 0, 0, 0.3369], ["Pt", "1c", 0.5, 0.5, 0], ["Pt", "2e", 0, 0.5, 0.5], ["Pt", "2h", 0.5, 0.5, 0.3345], ["Pt", "4i", 0, 0.5, 0.1712], ["Ag", "1a", 0, 0, 0]], "relaxed_in": "r²SCAN", "before_relaxation": {"source": "a calculated one from the Alexandria database", "space_group": "P4/mmm", "cell": {"a": 3.955, "c": 11.924}, "sites": [["Rh", "2g", 0, 0, 0.3385], ["Pt", "1c", 0.5, 0.5, 0], ["Pt", "2e", 0, 0.5, 0.5], ["Pt", "2h", 0.5, 0.5, 0.334], ["Pt", "4i", 0, 0.5, 0.1714], ["Ag", "1a", 0, 0, 0]]}}, "notes_on_the_results": {"notes": ["Spin–orbit coupling takes its largest spin moment from 0.76 to 0.49 μB."]}, "run_times": {"relaxation_and_ground_state": ["The learned potential PET-MAD, first guess at the structure, which DFT may not use (12 atoms): 11 s on 4 vCPUs (AMD EPYC).", "r²SCAN single point, 15 runs (12 atoms): from 8 s (256 k-points, light settings) to 33 s (256 k-points, spin-polarised, light settings) on 4 vCPUs, summing to 5.9 min.", "r²SCAN single point, 23 runs (spin-polarised): from 7 s (12 atoms, 256 k-points, light settings) to 3.4 min (24 atoms, 128 k-points, light settings) on 16 vCPUs, summing to 18 min.", "r²SCAN relaxation, 6 runs: from 22 s (12 atoms, 196 k-points, 5 steps) to 1.7 min (24 atoms, 112 k-points, spin-polarised, 6 steps) on 16 vCPUs, summing to 4.5 min.", "r²SCAN single point, 3 runs (24 atoms, 128 k-points, spin-polarised, light settings): 59 s to 2.2 min each on 16 vCPUs, summing to 5.0 min.", "r²SCAN single point with band energies (24 atoms, 324 k-points, bands at 77 k-points, spin-polarised): 55 s on 16 vCPUs (AMD EPYC).", "r²SCAN single point with density of states (24 atoms, 98 k-points, 784-point k-mesh for the density of states, spin-polarised): 30 s on 16 vCPUs (AMD EPYC).", "r²SCAN+SOC single point with density of states (24 atoms, 98 k-points, 784-point k-mesh for the density of states): 3.5 min on 16 vCPUs (Intel Xeon).", "Together these used 9.0 vCPU-hours."]}}